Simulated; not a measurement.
{"material": "amorphous Nb₅₇Pb₂₂Ba₂₁ oxide", "family": "optical oxide films and glasses", "design": {"base": "Nb", "second": "Pb", "second_percent": 22, "third": "Ba", "third_percent": 21, "fourth": null, "fourth_percent": 0}, "nominal_atomic_percent": {"Ba": 7.36, "Nb": 19.96, "O": 64.97, "Pb": 7.71}, "method": "The learned potential PET-MAD-S 1.6 cooled 6 melts of about 100 atoms (starting temperature 3400 to 4100 K) at 75 to 91 K/ps, with its pressure corrected to DFT's, to 45% of their starting temperature, and then to 300 K in a few ps. r²SCAN+rVV10 then relaxed each glass's atoms and volume at 0 K. Springs kept the hot anions from pairing. So fast a quench leaves more disorder than a real glass has, and the composition may really crystallise or unmix. VASP then calculated the cells in r²SCAN+rVV10 at one k-point, without spin. A cell counts as relaxed if no force is over 0.15 eV/Å. A learned potential proposes how the ions follow a strain or a field, and directions in which it slides are pinned. That can leave one cell's modulus a fifth too high. The moduli are Voigt's averages, an upper bound. Neighbours are counted within 1.32 times the cation's usual distance to its three nearest anions, and their means are over the cations. The mean bond length averages each kind of bond's median. The formation energy is from the elements' crystals and molecules, whose runs had their own cutoff and k-meshes, with no correction. The electrons' responses are plain r²SCAN's. The spectrum is of independent electrons on a finer mesh, with the empty bands raised by HSE06's shift. Tauc's line is fitted where α is 30,000 to 200,000 per cm, and no gap is given where it ends well below the cells' lowest transitions. The index is at 633 nm, from ε∞ in a finite field, with that spectrum's dispersion.", "check_against_measurements": {"summary": "Against measurements on dense films and bulk glasses of oxides and oxynitrides, this method's mean error, and its root-mean-square error in a change, were: density 1% low and 5% (45 cases); Young's modulus 18% low and 21% (29 cases); index 1% high and 3% (34 cases); dielectric constant κ 3% low and 37% (76 cases); Tauc gap 13% low and 23% (31 cases, and 1 with no value). Over amorphous materials of all sorts, they were 1% high and 2% for 50 bond lengths, and 1% high and 13% for 53 coordination numbers. No formation energy or thermal conductivity was compared.", "properties": {"density": {"bar": "met", "least_change_taken_as_resolved": "12%"}, "Young's modulus": {"bar": "missed, with an error in a change of 21% (23% among films), against a bar of 11% and 64% for predicting no change", "least_change_taken_as_resolved": "26%"}, "refractive index": {"bar": "missed, with an error in a change of 4.1% among films, against a bar of 3.5% and 19% for predicting no change", "least_change_taken_as_resolved": "7%"}, "dielectric constant κ": {"bar": "missed, with an error in a change of 37% (45% among films), against a bar of 15% and 90% for predicting no change", "least_change_taken_as_resolved": "57%"}, "Tauc gap": {"bar": "missed, with an error in a change of 23%, against a bar of 9% and 39% for predicting no change", "least_change_taken_as_resolved": "26%"}, "mean bond length": {"bar": "missed, with an error in a change of 2.7% among films, against a bar of 2% and 22% for predicting no change", "least_change_taken_as_resolved": "4%"}, "mean coordination number": {"bar": "missed, with an error in a change of 13% (15% among films), against a bar of 10% and 69% for predicting no change", "least_change_taken_as_resolved": "17%"}}}, "density_g_per_cm3": {"mean": 5.511, "standard_error": 0.065, "cells": 6}, "youngs_modulus_gpa": {"mean": 44.397, "standard_error": 2.667, "cells": 6}, "refractive_index": {"mean": 2.051, "standard_error": 0.04, "cells": 2}, "static_dielectric_constant": {"mean": 17.95, "standard_error": 1.624, "cells": 2}, "tauc_gap_ev": {"mean": 4.0, "standard_error": 0.038, "cells": 2}, "mean_coordination": {"mean": 5.981, "standard_error": 0.061, "cells": 6}, "mean_bond_length_angstrom": {"mean": 2.295, "standard_error": 0.01, "cells": 6}, "formation_energy_ev_per_atom": {"mean": -2.764, "standard_error": 0.008, "cells": 6}, "reuss_lower_bound_on_youngs_modulus_gpa": 34.951, "neighbours": {"Ba": {"O": {"number": 7.773, "median_distance_angstrom": 2.776}}, "Nb": {"O": {"number": 5.442, "median_distance_angstrom": 1.954}}, "O": {"Ba": {"number": 0.877, "median_distance_angstrom": 2.776}, "Nb": {"number": 1.674, "median_distance_angstrom": 1.954}, "Pb": {"number": 0.669, "median_distance_angstrom": 2.516}}, "Pb": {"O": {"number": 5.674, "median_distance_angstrom": 2.516}}}, "spectrum": {"note": "Near and below the gap it includes the defect states that so fast a quench leaves.", "photon_energy_ev": [3.0, 3.5, 4.0, 4.5, 5.0, 5.5, 6.0, 6.5, 7.0], "epsilon_2": [0.0, 0.002, 0.029, 0.418, 1.469, 3.028, 4.442, 5.198, 5.211]}, "notes_on_the_results": {"remarks": ["Cell 1 gave no response to a field. The electrons didn't reach self-consistency.", "Cell 4 gave no response to a field. Its Born charges missed their sum rule by over 0.1 e an atom, as a stalled run's can, and it is left out.", "HSE06's highest filled and lowest empty levels at Γ, which may be a defect's, lie 4.15, 3.71, 4.16, 3.57 eV apart in the cells. It puts the six levels on each side of the gap 0.89 eV further apart, on average, than r²SCAN does.", "Tauc's line is fitted to the cells' mean r²SCAN spectrum of independent electrons, raised by that much, where α is 30,000 to 200,000 cm⁻¹. α first reaches 10,000 cm⁻¹ at 4.20 eV and 100,000 cm⁻¹ at 4.85 eV.", "The cells' own indices are 2.010, 2.091, and those cells' mean density is 5.364 g/cm³."]}, "run_times": ["melt and quench on the learned potential PET-MAD-S 1.6 (with VASP's single points, to correct its pressure), 6 runs (98 to 102 atoms): 6,054 to 7,083 s each on 4 vCPUs (AMD EPYC).", "r²SCAN+rVV10 relaxation in VASP, 6 runs (98 to 102 atoms): 384 to 2,083 s each on 16 vCPUs (AMD EPYC, Intel Xeon).", "r²SCAN response to a field in VASP, with no result: 5,437 s on 16 vCPUs (Intel Xeon).", "r²SCAN+rVV10 elastic constants in VASP, 6 runs (98 to 102 atoms): 914 to 2,015 s each on 16 vCPUs (AMD EPYC, Intel Xeon).", "HSE06 levels in VASP, 4 runs (100 atoms): 388 to 491 s each on 16 vCPUs (AMD EPYC, Intel Xeon).", "r²SCAN optical spectrum in VASP, 4 runs (100 atoms): 872 to 1,733 s each on 16 vCPUs (AMD EPYC).", "r²SCAN response to a field in VASP, 3 runs (100 atoms): 2,073 to 5,742 s each on 16 vCPUs (AMD EPYC, Intel Xeon).", "r²SCAN response to a field in VASP (again, by damped steps, as the Born charges had missed their sum rule), 2 runs (100 atoms): 5,261 to 6,802 s each on 16 vCPUs (AMD EPYC, Intel Xeon).", "r²SCAN+rVV10 force constants in VASP, 2 runs (100 atoms): 723 to 1,101 s each on 16 vCPUs (AMD EPYC, Intel Xeon).", "r²SCAN response to a field in VASP (again, by damped steps, as the Born charges had missed their sum rule), with no result: 4,936 s on 16 vCPUs (Intel Xeon)."]}